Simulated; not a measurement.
{"formula": "LaCeCu2O2S2", "space_group": "P4mm", "property": "electric field gradients and quadrupole couplings", "method": {"name": "r²SCAN", "program": "dft", "known_error": "In our tests on 74 crystals, none a known magnet or with a U, 83 quadrupole couplings lay typically 10% from the measured ones, but small ones can be far off, and in four salts with nearly degenerate d orbitals Fe's Mössbauer splittings were mostly 1.6 to 3 times too large."}, "notes": ["The gradients are for atoms at rest. Vzz is the tensor's principal value of largest size. A coupling is the size of eQVzz/h, for the isotope's tabulated quadrupole moment Q (Stone, IAEA, INDC(NDS)-0833, 2021). A site's number counts its element's sites in the structure's order.", "Spin–orbit coupling is left out, which can move the gradients at and beside Ce. In our tests it moved some heavy elements' by next to nothing, and Bi's in Bi₂Se₃ by over half.", "The remaining notes are on the crystal's structure and ground state.", "r²SCAN leaves the 4f electron of trivalent Ce at the Fermi level, which can make an insulator a metal. A partly filled 4f shell has several states in r²SCAN, and a calculation can end in one that is up to 0.1 eV per atom above the lowest.", "Beside the open 4f shell of trivalent Ce, Eu or Yb, the gap in r²SCAN usually opens at the 4f levels, and was 4 to 8 times too narrow in our tests on five oxides.", "r²SCAN can choose the wrong magnetic order, or give one to a crystal that really has none."], "caution": "The crystal's structure or ground state is in some doubt; see the notes after the results.", "structure": {"cell": {"a": 3.959, "c": 8.508}, "sites": [["La", "1a", 0, 0, 0], ["Ce", "1b", 0.5, 0.5, 0.2963], ["Cu", "2c", 0.5, 0, 0.6462], ["O", "2c", 0.5, 0, 0.1512], ["S", "1a", 0, 0, 0.4883], ["S", "1b", 0.5, 0.5, 0.8084]], "relaxed_in": "r²SCAN", "starting_structure": "a calculated one from the Open Quantum Materials Database"}, "values": {"sites": {"La": {"Vzz_1e21_V_per_m2": 5.03, "asymmetry": 0.14, "isotope": "139La", "quadrupole_coupling_size_MHz": 25.0, "highest_NQR_line_MHz": 5.35}, "Ce": {"Vzz_1e21_V_per_m2": null}, "Cu": {"Vzz_1e21_V_per_m2": 0.81, "asymmetry": 0.58, "isotope": "63Cu", "quadrupole_coupling_size_MHz": 4.32, "highest_NQR_line_MHz": 2.28}, "O": {"Vzz_1e21_V_per_m2": 0.96, "asymmetry": 0.23, "isotope": "17O", "quadrupole_coupling_size_MHz": 0.596, "highest_NQR_line_MHz": 0.177}, "S1": {"Vzz_1e21_V_per_m2": -1.49, "asymmetry": 0.16, "isotope": "33S", "quadrupole_coupling_size_MHz": 2.5, "highest_NQR_line_MHz": 1.26}, "S2": {"Vzz_1e21_V_per_m2": -0.91, "asymmetry": 0.0, "isotope": "33S", "quadrupole_coupling_size_MHz": 1.52, "highest_NQR_line_MHz": 0.76}}}, "ground_state": {"method": "r²SCAN", "program": "dft", "energy_above_hull_meV_per_atom": null, "magnetic_order": "ferromagnetic", "kind_of_order_is_decided_in_this_method": false}, "notes_on_the_results": {"notes": ["In 10²¹ V/m², Vzz comes out as +4.83 (asymmetry 0.56) at Ce. That isn't given as a value, since the f shell may be partly filled, and this calculation can't be relied on for which of its orbitals are filled.", "By Löwdin's projections, Cu's d orbitals hold 9.82 electrons, and dxy + dx²−y² − (dxz + dyz)/2 − dz² is +0.01, with z along the axis of Vzz. These counts move charge from anions to cations, so they compare only between sites with like neighbours, and to about 0.03 electron. A positive imbalance makes Vzz more positive, but uneven p orbitals, which aren't counted, often outweigh it.", "The gradients are those of the magnetic state, whose order, uneven filling of the orbitals or slight distortion can give a site a gradient or an asymmetry that the structure's symmetry forbids. Where it makes a site's atoms differ, the largest is given. Vzz runs from +0.76 to +0.81 at Cu and from +0.89 to +0.96 at O. An NQR line leaves out the hyperfine field of that order, which would split it.", "The remaining notes are on the crystal's structure and ground state.", "The magnetic order is undecided, since the lowest states are too close to rank with confidence.", "The gap depends on the order: in r²SCAN and on the same k-points, another state, with opposed spins and no net moment, has a gap that is 0.17 eV wider.", "An order of the f orbitals shifts atoms by up to 0.02 Å, which is averaged out in the structure that is given.", "The f electrons can settle in several states here, and a plain start needn't reach the lowest. So after a first relaxation and search of the magnetic orders, the DFT code searched for it, on coarse settings and with no symmetry imposed. The r²SCAN structure and order were then found again, starting from that search's orbitals, which may have less symmetry than the structure that is given. A lower state may still exist, as in a larger cell. The crystal isn't compared with competing phases, since their orbitals weren't searched in that way."]}, "run_times": {"this_property": ["r²SCAN single point with electric field gradients (8 atoms, 320 k-points, spin-polarised): 3.5 min on 16 vCPUs (Intel Xeon).", "r²SCAN single point (8 atoms, 320 k-points, spin-polarised): 4.2 min on 16 vCPUs (Intel Xeon).", "Together these used 2.1 vCPU-hours."]}}